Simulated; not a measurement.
{"formula": "Ti5Co6Al", "space_group": "Immm", "property": "relaxed structure and formation energy", "method": {"name": "r²SCAN", "program": "dft", "known_error": "On magnetic metals in our tests, it missed measured formation enthalpies by 0.08 eV per atom and volumes by 2% on average. Its competing phases and elements may have used any of our builds. Put on one zero, their energies agreed within 0.13 meV per atom in nine of ten, but about one magnetic run in fifty ended in another state."}, "notes": ["A learned potential took the relaxation's first steps, and DFT finished it. No distortion of lower symmetry was looked for, except any that an order of spins or orbitals brings, so the crystal may be unstable against one.", "The hull is built from a list of measured and predicted phases of these elements, in the same method. Most of those were relaxed by a learned potential and then loosely by DFT, which in a few left the potential's cell as it was.", "In our tests the cohesive energies of 22 transition metals missed by 0.4 eV per atom on average, and a compound carries its elements' errors in proportion.", "The states at the Fermi level are averaged over about 0.1 eV.", "A label such as Ti1 counts that element's sites, in the structure's order.", "The formation energy is relative to ω-Ti (lower in r²SCAN than its usual form), ferromagnetic fcc Co (lower in r²SCAN than its usual form) and fcc Al.", "Our list of phases has no other structure of this formula, so none was compared.", "r²SCAN puts the magnetic metals Cr, Fe and Co too low in energy beside many of their compounds, so one that has been made can seem unstable, most of all where that element is among its competing phases. In our tests, the formation energies of CoSb, Co₂P, Zr₂Co, HfCo₂, FeGe, FeSi and Cr₃Si lay about 0.1 to 0.2 eV per atom above measured ones, but those of Pt's alloys with Cr or Fe (CrPt₃, FePt, FePt₃ and Fe₃Pt) lay about as far below.", "r²SCAN can give a metal moments that are too large, or that the real one lacks, and can choose the wrong order."], "values": {"formation_energy_eV_per_atom": -0.465, "energy_above_hull_meV_per_atom": 9, "cohesive_energy_eV_per_atom": 5.08, "band_gap_eV": 0.0, "states_at_fermi_level_per_eV_per_atom": 0.42, "unenhanced_sommerfeld_coefficient_mJ_per_K2_per_mol_of_atoms": 1.0, "density_g_per_cm3": 6.58, "volume_Å3_per_atom": 13.03, "magnetic_order": "ferromagnetic", "kind_of_order_is_decided_in_this_method": true, "net_moment_μB_per_formula_unit": 4.81, "dimensions_of_bonding": 3, "is_polar": false, "nearest_neighbours_Å": {"Ti–Co": 2.54, "Co–Al": 2.59}, "neighbours": {"Ti1": "8 Co (4 at 2.55 and 4 at 2.58 Å), 2 Al at 2.97 Å and 4 Ti at 2.98 Å", "Ti2": "8 Co (2 at 2.54, 4 at 2.58 and 2 at 2.59 Å), 2 Al at 2.92 Å and 4 Ti (2 at 2.97 and 2 at 3.00 Å)", "Ti3": "8 Co (2 at 2.54 and 6 at 2.56 Å) and 6 Ti (2 at 2.97, 2 at 2.98 and 2 at 3.00 Å)", "Co1": "6 Ti (2 at 2.54, 2 at 2.55 and 2 at 2.56 Å), 2 Al at 2.59 Å and 6 Co (1 at 2.89, 4 at 2.98 and 1 at 3.05 Å)", "Co2": "7 Ti at 2.54 to 2.59 Å, 1 Al at 2.60 Å and 6 Co (3 at 2.93, 2 at 2.98 and 1 at 3.00 Å)", "Al": "8 Co (4 at 2.59 and 4 at 2.60 Å) and 6 Ti (4 at 2.92 and 2 at 2.97 Å)"}, "lowest_mixture_of_other_formulas": [{"formula": "TiCo", "space_group": "Pm-3m", "share_of_atoms": 0.667, "formation_energy_eV_per_atom": -0.408, "structure_is_from": "the Materials Project"}, {"formula": "Co2TiAl", "space_group": "Fm-3m", "share_of_atoms": 0.333, "formation_energy_eV_per_atom": -0.604, "structure_is_from": "the Materials Project"}], "energy_above_that_mixture_meV_per_atom": 9}, "structure": {"cell": {"a": 4.191, "b": 5.934, "c": 12.574}, "sites": [["Ti", "2a", 0, 0, 0], ["Ti", "4i", 0, 0, 0.3384], ["Ti", "4j", 0.5, 0, 0.1681], ["Co", "4h", 0, 0.2567, 0.5], ["Co", "8l", 0, 0.2472, 0.1686], ["Al", "2d", 0.5, 0, 0.5]], "relaxed_in": "r²SCAN", "before_relaxation": {"source": "a calculated one from the Alexandria database", "space_group": "Immm", "cell": {"a": 4.187, "b": 5.917, "c": 12.579}, "sites": [["Ti", "2a", 0, 0, 0], ["Ti", "4i", 0, 0, 0.3383], ["Ti", "4j", 0.5, 0, 0.1681], ["Co", "4h", 0, 0.2555, 0.5], ["Co", "8l", 0, 0.2474, 0.1681], ["Al", "2d", 0.5, 0, 0.5]]}}, "notes_on_the_results": {"notes": ["The relaxed crystal is itself among the listed phases, one from Alexandria."]}, "run_times": {"relaxation_and_ground_state": ["The learned potential PET-OMat, first guess at the structure, which DFT may not use (12 atoms): 11 s on 4 vCPUs (AMD EPYC).", "r²SCAN single point, 2 runs (12 atoms, spin-polarised): 31 s (64 k-points) and 64 s (192 k-points, light settings) on 4 vCPUs (AMD EPYC).", "r²SCAN relaxation, 5 runs (spin-polarised): from 21 s (12 atoms, 243 k-points, 6 steps) to 58 s (24 atoms, 135 k-points, 6 steps) on 16 vCPUs (AMD EPYC), summing to 2.8 min.", "r²SCAN single point, 7 runs (12 atoms, light settings): from 12 s (192 k-points) to 49 s (192 k-points, spin-polarised) on 4 vCPUs (AMD EPYC), summing to 3.4 min.", "r²SCAN single point, 16 runs (spin-polarised): from 12 s (24 atoms, 96 k-points, light settings) to 56 s (24 atoms, 288 k-points) on 16 vCPUs (AMD EPYC), summing to 6.8 min.", "r²SCAN single point with band energies (12 atoms, 560 k-points, bands at 235 k-points, spin-polarised): 42 s on 16 vCPUs (AMD EPYC).", "Together these used 3.1 vCPU-hours."]}}